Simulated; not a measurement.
{"formula": "C9H14Br4", "space_group": "P-1", "property": "orbital make-up of the electronic states", "method": {"name": "r²SCAN+rVV10, with Löwdin's projections of the states", "program": "our DFT code", "known_error": "In our tests on 61 crystals, our DFT code and VASP agreed within 0.05 eV on a centre and 1 point on a share nine times in ten, but another choice of orbitals often changes a share by 10 to 60% of itself, and typically moves a centre by 0.1 eV, or by 0.3 for an early metal's d and 0.7 for a metal's p."}, "notes": ["Our DFT code projects the states on free atoms' orbitals, made orthogonal by Löwdin's method, and our own script averages over energy, so counts and shares are approximate.", "A shell's centre is the mean energy of the middle 80% of its filled states, over all its element's atoms, and its marks are the means around their 10% and 90% points. Its count includes its share of the bonds, so a formally empty shell has one too.", "Energies are from the valence-band top, and states are counted down to −12 eV, or −17 for C 2p and Br 4p. A shell may have gaps between its marks, so its centre is a mean and needn't be a level. Weight in a distant band can pull a mark far out, and the centre too.", "The shares of the highest filled and the lowest empty state are means over any states that are degenerate with them. Those within 0.3 eV can differ, since a flatter band nearby can outweigh that state.", "The rest of the states lies in shells that aren't named, such as most elements' outer s, or in no orbital, as between the atoms.", "These states are calculated without spin–orbit coupling, which would split Br 4p.", "The remaining notes are on the crystal's structure and ground state.", "In a crystal of molecules, the gap in r²SCAN+rVV10 was typically 35 to 45% narrower than by G₀W₀ in our tests."], "values": {"filled_shells": {"C 2p": {"electrons_per_atom": 3.2, "centre_eV": null, "lower_mark_eV": null, "upper_mark_eV": -1.4}, "H 1s": {"electrons_per_atom": 0.7, "centre_eV": -4.21, "lower_mark_eV": -9.4, "upper_mark_eV": -1.3}, "Br 4p": {"electrons_per_atom": 5.1, "centre_eV": -1.49, "lower_mark_eV": -5.0, "upper_mark_eV": -0.2}}, "shares_within_0.3_eV_of_the_valence_band_top_percent": {"Br 4p": 89, "C 2p": 8, "H 1s": 3, "the rest": 1}, "shares_within_0.3_eV_of_the_conduction_band_bottom_percent": {"Br 4p": 48, "C 2p": 16, "H 1s": 2, "the rest": 34}, "shares_of_the_highest_filled_state_percent": {"Br 4p": 92, "C 2p": 6, "H 1s": 1, "the rest": 1}, "shares_of_the_lowest_empty_state_percent": {"Br 4p": 47, "C 2p": 15, "H 1s": 3, "the rest": 35}}, "structure": {"cell": {"a": 7.52, "b": 8.862, "c": 9.389, "alpha": 88.62, "beta": 78.05, "gamma": 72.77}, "sites": [["C", "2i", 0.06, 0.4067, 0.1916], ["C", "2i", 0.0918, 0.1128, 0.1318], ["C", "2i", 0.1276, 0.2682, 0.0828], ["C", "2i", 0.1349, 0.3881, 0.3311], ["C", "2i", 0.1875, 0.8567, 0.26], ["C", "2i", 0.1982, 0.0261, 0.2476], ["C", "2i", 0.3533, 0.325, 0.3041], ["C", "2i", 0.4069, 0.0294, 0.223], ["C", "2i", 0.4393, 0.1482, 0.3228], ["H", "2i", 0.0611, 0.8663, 0.8292], ["H", "2i", 0.0617, 0.3038, -0.0107], ["H", "2i", 0.0702, 0.3134, 0.4056], ["H", "2i", 0.0881, 0.5048, 0.3856], ["H", "2i", 0.089, 0.509, 0.1357], ["H", "2i", 0.1339, 0.0345, 0.0343], ["H", "2i", 0.1224, 0.08, 0.3554], ["H", "2i", 0.2797, 0.2508, 0.0405], ["H", "2i", 0.3897, 0.1211, 0.436], ["H", "2i", 0.3997, 0.3873, 0.3818], ["H", "2i", 0.4158, 0.3586, 0.1965], ["H", "2i", 0.4066, 0.8745, 0.6918], ["H", "2i", 0.4566, 0.0512, 0.1087], ["H", "2i", 0.498, 0.9125, 0.2421], ["Br", "2i", 0.0767, 0.1513, 0.7069], ["Br", "2i", 0.2256, 0.5227, 0.7549], ["Br", "2i", 0.2884, 0.7565, 0.427], ["Br", "2i", 0.3287, 0.7264, 0.0822]], "relaxed_in": "r²SCAN+rVV10", "starting_structure": "a measured one from the Crystallography Open Database"}, "ground_state": {"method": "r²SCAN+rVV10", "program": "our DFT code", "energy_above_hull_meV_per_atom": 89, "magnetic_order": "none"}, "notes_on_the_results": {"notes": ["Part of C 2p lies far down, among the s bands, which pull its lower mark down to −10.4 eV, and can pull its centre too, which comes out at −4.35 eV, so neither is given as a value."]}, "run_times": {"this_property": ["Our DFT code, r²SCAN+rVV10 single point with density of states (54 atoms, 36 k-points, 336-point k-mesh for the density of states): 2.4 min on 16 vCPUs (Intel Xeon)."]}}